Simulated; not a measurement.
{"property": "core-level binding energies and their shifts (XPS)", "surface": "β-Si₃N₄(0001) with 6.0 NH₂ and 6.0 NH per nm²", "species": "What this step leaves on the surface.", "step": "Co-reactant's ligand exchange, on β-Si₃N₄(0001) with 6.0 NH₂ and 6.0 NH per nm²: first Si₂Cl₆ binds at N–H and loses Cl as HCl; and in this step NH₃ replaces the grafted group's Cl with NH₂, releasing HCl", "equation": "N–Si(SiCl₃)Cl₂* + NH₃ → N–Si(SiCl₃)Cl(NH₂)* + HCl", "notation": "A star marks what is bound to the surface. The atoms before a grafted atom count the surface's hydrogens that its ligands have taken, and it may be bonded to more. SiCl₃ is trichlorosilyl.", "molecules": ["Si₂Cl₆, hexachlorodisilane (HCDS)", "NH₃, ammonia", "HCl, hydrogen chloride"], "structure_from": "r²SCAN+rVV10 in our DFT code relaxed it, after a search with a learned potential. In that functional the step's energy is +0.25 eV, where a negative one is downhill. That doesn't show that the step occurs, and the product may have lower forms.", "series": ["Core levels after a step on several surfaces: first Si₂Cl₆ binds at X–H and loses Cl as HCl; and in this step NH₃ replaces the grafted group's Cl with NH₂, releasing HCl, changing the surface", "Core levels after a step on β-Si₃N₄(0001) with 6.0 NH₂ and 6.0 NH per nm²: first a precursor of Si binds at N–H and loses Cl as HCl; and in this step NH₃ replaces the grafted group's Cl with NH₂, releasing HCl, changing the rest of the precursor", "Core levels after a step on β-Si₃N₄(0001) with 6.0 NH₂ and 6.0 NH per nm²: first Si₂Cl₆ binds at N–H and loses Cl as HCl; and in this step HY replaces the grafted group's Cl with Y, releasing HCl, changing the molecule HY", "Core levels after a step on β-Si₃N₄(0001) with 6.0 NH₂ and 6.0 NH per nm²: NH₃ replaces one Cl of grafted Si₂Cl₆ after another, changing the number of ligands already replaced"], "slab": "The slab was cut from the bulk crystal, with five atomic planes. Its lowest layers are held at the bulk's places, and their cut bonds are capped with H. Its top was annealed with the learned potential PET-MAD-S 1.6, and r²SCAN+rVV10 then chose among several forms. Here its cell has 47 Si, 70 N, 46 H and 4 Cl in all, on 1.50 nm², which makes 0.67 of the added species per nm². The crystal's own narrow channels run straight through the slab, to its held back.", "definition": "A binding energy is the energy that takes one electron out of that atom's core shell, with the other electrons relaxed and the nuclei held, as in the main line of an X-ray photoelectron spectrum (XPS). It counts from the clean face's vacuum level, with the substrate's own lines held where they are on the clean face, as spectra are aligned in practice. A measured spectrum counts from the sample's Fermi level, and so lies several eV lower, so it's the distances between the lines here, the substrate's included, that compare with one. A shift is this line less the other, so that a positive one is a higher binding energy. Its initial-state part is the change in the depth of the shell's Kohn–Sham level without a hole, and its final-state part is the rest, which is negative where the hole is better screened. Satellites, multiplets and vibrations are left out.", "method": "Plane-wave PAW DFT in VASP 6.6.1, in r²SCAN, HSE06 and PBEsol, all on that one structure, with a cutoff of 450 eV, real-space projectors, Gaussian smearing of 0.05 eV, the Γ point, and the Coulomb kernel cut off across the vacuum. The PAW files are Si_GW, N_GW, H and Cl_GW. Each energy is the difference of two self-consistent total energies, with and without the hole (ΔSCF). The hole is spherical and has no spin, and the rest of the core is frozen. The runs have no spin. The electron leaves the slab. Our own classical correction turns the thin slab, with a hole in every cell, into a thick solid with one hole. It treats the hole as a charge in a layered dielectric (after Komsa and Pasquarello, Phys. Rev. Lett. 110, 095505, 2013), whose permittivity is the slab's own answer to a field in r²SCAN. With a hole the bands' fillings are held, with few or no empty bands, so VASP's warnings of too few bands and of their order are expected. The energy is minimised until a step gains under 3 meV, or for at most 16 steps (twice, if those still gain over 30), in PBEsol from the ground state's orbitals, and then in each other functional from the last one's. That aims at the state which grows out of the ground state, though where the hole pulls an empty level down, electrons can drift into it. Charges are Bader's, from critic2, and count the hole's own. They're only a rough guide to a shift, since a hole makes its atom's basin swell, and the border between two atoms of one element moves easily. So a species' gain of Bader electrons overstates what the hole draws from the slab, most of all where its atom is bonded to the surface. A bond here is a distance within about 0.4 Å of the sum of two covalent radii. For H that is 0.3 Å, so a line's fragment may be named without an H that bridges to the surface.", "scale": "The calculation gives only differences, so each functional is made to match one measured line of each element, which no shift depends on: Si 2p3/2 at 107.1 eV in SiH4 gas (our estimate from the 107.3 eV that Ozaki et al., 2016 give for Si 2p, which we take for the doublet's centre); Cl 2p3/2 at 207.39 eV in HCl gas (as given by Beach, 1985); N 1s at 405.52 eV in NH3 gas (as given by Jana and Herbert, 2023).", "known_errors": "Our lab check was on OH, water and small molecules on oxides, half of them on TiO₂. r²SCAN missed 14 measured shifts between two lines of one element in one sample by 0.30 eV on average, or 11% of their mean size (HSE06 by 0.31 eV and PBEsol by 0.29 eV), and by 1.1 at most, and had the right sign in 14 of the 14 of 0.2 eV or more. It missed 4 distances between lines of unlike elements by 0.34 eV on average, or 0.16% (HSE06 by 0.26 eV and PBEsol by 0.53 eV), and by 0.5 at most. That met our own marks. It had no case like this one, with such a species on this sort of substrate, so these values' errors may be larger. On the molecules by which we chose the PAW files, r²SCAN's shifts differed on average from those of all-electron PySCF, whose whole core relaxes, by 0.18 eV for Si (7%; 6 molecules; 0.11 eV in the final-state part alone), 0.09 eV for Cl (3%; 7 molecules; 0.03 eV in the final-state part alone) and 0.04 eV for N (1%; 8 molecules; 0.02 eV in the final-state part alone). In tests on a few insulators and semiconductors, a line moved by 0.03 eV on average and 0.16 at most with the holes twice as far apart, at the same coverage (21 holes, in PBEsol); by 0.03 eV on average and 0.10 at most with a thicker slab (9 holes, in PBEsol); by 0.01 eV on average and 0.08 at most with a finer k-mesh (15 holes, in PBEsol); by 0.03 eV on average and 0.13 at most with a cutoff of 600 eV and exact projectors (9 holes, in r²SCAN). Between our thin slabs of one compound, the distance of the substrate's own lines from each other varies by up to about 0.4 eV (0.7 in SrTiO₃). No shift of a surface species from a free molecule was checked against measurements, and such a one also has the error of the face's vacuum level. The lines are for this coverage, and include the field of the species in the other cells. In three PBEsol tests outside metals, a quarter of the coverage moved a line by 0.14 to 0.37 eV, or 14 to 27% of the species' change to the vacuum level. A line also depends on its structure: bonds 0.02 Å shorter moved one molecule's Hf 4f by 0.22 eV.", "substrate": {"about": "Its own lines are of a hole on one atom near the clean slab's middle, which is only 4 Å under its outermost atoms, moved by their initial-state shifts to the mean of that element's atoms there.", "binding_energy_eV": {"Si 2p3/2": {"r²SCAN": 104.67, "HSE06": 104.68, "PBEsol": 104.55}, "N 1s": {"r²SCAN": 400.42, "HSE06": 400.44, "PBEsol": 400.55}}, "standard_deviation_of_those_atoms'_levels_in_r²SCAN_eV": {"Si": 0.05, "N": 0.1}, "electronic_permittivity_in_the_slab's_middle_in_r²SCAN": 4.1, "change_of_the_vacuum_level_from_the_clean_face's_in_r²SCAN_eV": 0.84}, "lines": [{"line": "Si 2p3/2", "atom": "Si1", "which_is": "Si in Cl4H2NSi2, bonded to N, Cl and Si, and to N of the surface", "atoms_like_it_with_itself": 1, "bond_lengths_ang": {"N": [1.69], "Cl": [2.09], "Si": [2.35], "surface N": [1.69]}, "height_over_the_clean_face's_outermost_heavy_atom_ang": 1.7, "binding_energy_eV": {"r²SCAN": 105.76, "HSE06": 105.85, "PBEsol": 105.65}, "shifts": [{"from": "the substrate's own line", "eV": {"r²SCAN": 1.09, "HSE06": 1.17, "PBEsol": 1.1}, "initial-state_part_in_r²SCAN_eV": 0.96, "final-state_part_in_r²SCAN_eV": 0.13}, {"from": "free Si2Cl6's Si bonded to 3 Cl and Si", "eV": {"r²SCAN": -3.43, "HSE06": -3.45, "PBEsol": -3.4}, "initial-state_part_in_r²SCAN_eV": -2.62, "final-state_part_in_r²SCAN_eV": -0.81}], "in_r²SCAN": {"bader_charge_without_and_with_the_hole_e": [2.64, 1.81], "species'_gain_of_bader_electrons_with_the_hole": 0.35, "correction_for_the_hole's_images_already_included_eV": 2.4}}, {"line": "Cl 2p3/2", "atom": "Cl2", "which_is": "Cl in Cl4H2NSi2, bonded to Si", "atoms_like_it_with_itself": 1, "bond_lengths_ang": {"Si": [2.09]}, "height_over_the_clean_face's_outermost_heavy_atom_ang": 2.5, "binding_energy_eV": {"r²SCAN": 203.77, "HSE06": 203.76, "PBEsol": 203.73}, "shifts": [{"from": "free Si2Cl6's Cl bonded to Si", "eV": {"r²SCAN": -2.68, "HSE06": -2.7, "PBEsol": -2.69}, "initial-state_part_in_r²SCAN_eV": -1.72, "final-state_part_in_r²SCAN_eV": -0.96}], "in_r²SCAN": {"bader_charge_without_and_with_the_hole_e": [-0.77, -0.01], "species'_gain_of_bader_electrons_with_the_hole": 0.14, "correction_for_the_hole's_images_already_included_eV": 2.46}}, {"line": "Cl 2p3/2", "atom": "Cl3", "which_is": "Cl in Cl4H2NSi2, bonded to Si", "atoms_like_it_with_itself": 3, "bond_lengths_ang": {"Si": [2.05]}, "height_over_the_clean_face's_outermost_heavy_atom_ang": 2.4, "binding_energy_eV": {"r²SCAN": 204.32, "HSE06": 204.31, "PBEsol": 204.25}, "shifts": [{"from": "free Si2Cl6's Cl bonded to Si", "eV": {"r²SCAN": -2.14, "HSE06": -2.15, "PBEsol": -2.17}, "initial-state_part_in_r²SCAN_eV": -1.23, "final-state_part_in_r²SCAN_eV": -0.91}], "in_r²SCAN": {"bader_charge_without_and_with_the_hole_e": [-0.75, 0.0], "species'_gain_of_bader_electrons_with_the_hole": 0.09, "range_of_the_like_atoms'_initial-state_shifts_from_this_one_eV": [-0.06, 0.1], "correction_for_the_hole's_images_already_included_eV": 2.51}}, {"line": "N 1s", "atom": "N4", "which_is": "N in Cl4H2NSi2, bonded to 2 H and Si", "atoms_like_it_with_itself": 1, "bond_lengths_ang": {"H": [1.01, 1.02], "Si": [1.69]}, "hydrogen_bonds": ["donated to N, 2.05 Å from the H"], "height_over_the_clean_face's_outermost_heavy_atom_ang": 2.0, "binding_energy_eV": {"r²SCAN": 402.49, "HSE06": 402.49, "PBEsol": 402.48}, "shifts": [{"from": "the substrate's own line", "eV": {"r²SCAN": 2.07, "HSE06": 2.05, "PBEsol": 1.93}, "initial-state_part_in_r²SCAN_eV": 1.18, "final-state_part_in_r²SCAN_eV": 0.89}, {"from": "free NH3's N bonded to 3 H", "eV": {"r²SCAN": -3.03, "HSE06": -3.03, "PBEsol": -3.04}, "initial-state_part_in_r²SCAN_eV": -0.53, "final-state_part_in_r²SCAN_eV": -2.5}], "in_r²SCAN": {"bader_charge_without_and_with_the_hole_e": [-1.69, -1.44], "species'_gain_of_bader_electrons_with_the_hole": 0.15, "correction_for_the_hole's_images_already_included_eV": 2.4}}, {"line": "Si 2p3/2", "atom": "Si5", "which_is": "Si in Cl4H2NSi2, bonded to 3 Cl and Si", "atoms_like_it_with_itself": 1, "bond_lengths_ang": {"Cl": [2.05, 2.05, 2.07], "Si": [2.35]}, "height_over_the_clean_face's_outermost_heavy_atom_ang": 3.0, "binding_energy_eV": {"r²SCAN": 106.95, "HSE06": 107.08, "PBEsol": 106.8}, "shifts": [{"from": "the substrate's own line", "eV": {"r²SCAN": 2.28, "HSE06": 2.41, "PBEsol": 2.25}, "initial-state_part_in_r²SCAN_eV": 2.19, "final-state_part_in_r²SCAN_eV": 0.09}, {"from": "free Si2Cl6's Si bonded to 3 Cl and Si", "eV": {"r²SCAN": -2.23, "HSE06": -2.21, "PBEsol": -2.25}, "initial-state_part_in_r²SCAN_eV": -1.39, "final-state_part_in_r²SCAN_eV": -0.84}], "in_r²SCAN": {"bader_charge_without_and_with_the_hole_e": [1.81, 1.31], "species'_gain_of_bader_electrons_with_the_hole": 0.13, "correction_for_the_hole's_images_already_included_eV": 2.54}}, {"line": "N 1s", "atom": "N6", "which_is": "surface N bonded to H and Si, and to Si of the species", "atoms_like_it_with_itself": 1, "bond_lengths_ang": {"H": [1.03], "Si": [1.75], "species Si": [1.69]}, "hydrogen_bonds": ["donated to N, 1.92 Å from the H"], "height_over_the_clean_face's_outermost_heavy_atom_ang": 0.0, "binding_energy_eV": {"r²SCAN": 401.56, "HSE06": 401.59, "PBEsol": 401.62}, "shifts": [{"from": "the substrate's own line", "eV": {"r²SCAN": 1.14, "HSE06": 1.15, "PBEsol": 1.07}, "initial-state_part_in_r²SCAN_eV": 0.82, "final-state_part_in_r²SCAN_eV": 0.32}], "in_r²SCAN": {"bader_charge_without_and_with_the_hole_e": [-2.02, -1.6], "correction_for_the_hole's_images_already_included_eV": 2.24}}], "agreement_of_the_functionals": {"shifts_whose_sign_they_agree_on": 9, "shifts_whose_sign_they_disagree_on": 0, "their_mean_span": "0.07 eV, or 3% of the shifts' mean size"}, "clean_face's_top_atoms'_binding_energies_in_r²SCAN_eV": ["N bonded to 2 H and Si, 0.0 Å deep: 402.16", "Si bonded to 4 N, 1.4 Å deep: 104.83", "N bonded to H and 2 Si, 1.5 Å deep: 400.95", "N bonded to 3 Si, 1.2 Å deep: 400.59", "Si bonded to 4 N, 2.9 Å deep: 104.71", "N bonded to 3 Si, 2.9 Å deep: 400.64"], "structure": {"about": "In Å, with z along the outward normal. The atoms with lines are numbered, and the rest of the species and the slab's nearest atoms follow.", "cell_ang": [[13.158, 0.0, 0.0], [-6.579, 11.395, 0.0], [0.0, 0.0, 24.0]], "atoms": ["Si1 0.00 0.00 0.00", "Cl2 -1.90 -0.10 0.87", "Cl3 3.06 -1.86 0.79", "N4 0.56 1.56 0.32", "Si5 1.09 -1.62 1.30", "N6 0.07 -0.39 -1.64", "Cl 1.04 -1.00 3.26", "Cl 0.24 -3.51 1.26", "H 1.34 1.95 -0.23", "H 0.55 1.91 1.26", "H -0.03 -1.39 -1.85", "Si -0.39 0.51 -3.06", "N 2.51 2.99 -1.56", "H 2.05 3.84 -1.26", "H 2.33 0.11 -2.42", "H -1.26 2.98 -0.80", "H -3.21 -0.39 -1.46", "H -1.26 -4.40 -0.81", "N 0.27 2.09 -2.93", "H 3.50 3.17 -1.55", "N -2.08 0.71 -3.14", "N 0.28 -2.80 -3.13", "N 0.03 -0.35 -4.51", "H 1.91 -4.59 -0.81", "H 1.08 -2.94 -2.51", "Si 1.97 2.30 -3.06", "H 5.30 -0.72 -0.81", "H -2.44 1.35 -2.44", "N 2.66 0.74 -3.14", "H 3.36 -4.13 -1.49", "H -4.66 -0.85 -0.81", "Si 0.76 -1.92 -4.52", "N 4.82 -0.42 -1.65", "H 4.19 0.34 -1.45"]}, "run_times": ["the ground state of a slab in VASP, in PBEsol and then r²SCAN and then HSE06, with its answer to a field (167 atoms): 2,753 s on 16 vCPUs (AMD EPYC).", "a core hole of a slab in VASP, in PBEsol and then r²SCAN and then HSE06, 6 runs (167 atoms): 748 to 1,370 s each on 16 vCPUs (AMD EPYC, Intel Xeon)."]}